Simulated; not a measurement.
{"formula": "YMg2Pt3", "space_group": "P4/mmm", "property": "relaxed structure and formation energy", "method": {"name": "r²SCAN", "program": "our DFT code", "known_error": "On alloys and other crystals with few anions or none in our tests, it missed measured formation enthalpies by 0.05 eV per atom and volumes by 1.5% on average. Its competing phases and elements may have used any of our builds. Put on one zero, their energies agreed within 0.13 meV per atom in nine of ten, but about one magnetic run in fifty ended in another state."}, "notes": ["A learned potential took the relaxation's first steps, and DFT finished it. No distortion of lower symmetry was looked for, except any that an order of spins or orbitals brings, so the crystal may be unstable against one.", "The values with spin–orbit coupling rest on a further run, with no atom moved. All the others leave it out. In our tests on six compounds, our DFT code and VASP differed by 0.01 eV per atom on average in the coupling's effect on the formation energy.", "The hull is built from a list of measured and predicted phases of these elements, in the same method. Most of those were relaxed by a learned potential and then loosely by DFT, which in a few left the potential's cell as it was.", "In our tests the cohesive energies of 22 transition metals missed by 0.4 eV per atom on average, and a compound carries its elements' errors in proportion.", "The states at the Fermi level are averaged over about 0.1 eV.", "A label such as Pt1 counts that element's sites, in the structure's order.", "The formation energy is relative to hcp Y (ferromagnetic in r²SCAN, unlike the real metal; the moments lower that metal by about 40 meV per Y atom), hcp Mg and fcc Pt.", "Our list of phases has no other structure of this formula, so none was compared."], "structure": {"cell": {"a": 3.393, "c": 9.152}, "sites": [["Y", "1a", 0, 0, 0], ["Mg", "2g", 0, 0, 0.3457], ["Pt", "1d", 0.5, 0.5, 0.5], ["Pt", "2h", 0.5, 0.5, 0.1855]], "relaxed_in": "r²SCAN", "before_relaxation": {"source": "a calculated one from the Alexandria database", "space_group": "P4/mmm", "cell": {"a": 3.393, "c": 9.336}, "sites": [["Y", "1a", 0, 0, 0], ["Mg", "2g", 0, 0, 0.3452], ["Pt", "1d", 0.5, 0.5, 0.5], ["Pt", "2h", 0.5, 0.5, 0.1855]]}}, "values": {"formation_energy_eV_per_atom": -0.99, "energy_above_hull_meV_per_atom": 69, "cohesive_energy_eV_per_atom": 5.09, "band_gap_eV": 0.0, "states_at_fermi_level_per_eV_per_atom": 0.28, "unenhanced_sommerfeld_coefficient_mJ_per_K2_per_mol_of_atoms": 0.65, "density_g_per_cm3": 11.39, "volume_Å3_per_atom": 17.56, "magnetic_order": "none", "formation_energy_with_spin_orbit_eV_per_atom": -0.95, "band_gap_with_spin_orbit_eV": 0.0, "states_at_fermi_level_with_spin_orbit_per_eV_per_atom": 0.28, "dimensions_of_bonding": 3, "is_polar": false, "nearest_neighbours_Å": {"Mg–Pt": 2.78, "Y–Pt": 2.94}, "neighbours": {"Y": "8 Pt at 2.94 Å, 2 Mg at 3.16 Å and 4 Y at 3.39 Å", "Mg": "8 Pt (4 at 2.78 and 4 at 2.81 Å), 1 Mg at 2.82 Å and 1 Y at 3.16 Å", "Pt1": "8 Mg at 2.78 Å and 2 Pt at 2.88 Å", "Pt2": "4 Mg at 2.81 Å, 6 Pt (1 at 2.88, 4 at 3.39 and 1 at 3.40 Å) and 4 Y at 2.94 Å"}, "lowest_mixture_of_other_formulas": [{"formula": "MgPt", "space_group": "P4/mmm", "share_of_atoms": 0.667, "formation_energy_eV_per_atom": -0.912, "structure_is_by_analogy": true}, {"formula": "YPt", "space_group": "Pnma", "share_of_atoms": 0.333, "formation_energy_eV_per_atom": -1.351, "structure_is_from": "the Materials Project"}], "energy_above_that_mixture_meV_per_atom": 69}, "notes_on_the_results": {"notes": ["No lower state came from starting with parallel spins."]}, "run_times": {"relaxation_and_ground_state": ["The learned potential PET-MAD, first guess at the structure, which DFT may not use (6 atoms): 8 s on 4 vCPUs (AMD EPYC).", "Our DFT code, r²SCAN single point, 5 runs (6 atoms): from 7 s (288 k-points, light settings) to 13 s (800 k-points) on 4 vCPUs (AMD EPYC), summing to 53 s.", "Our DFT code, r²SCAN relaxation (6 atoms, 384 k-points, 10 steps): 25 s on 4 vCPUs (AMD EPYC).", "Our DFT code, r²SCAN relaxation (6 atoms, 800 k-points, 4 steps): 7 s on 16 vCPUs (AMD EPYC).", "Our DFT code, r²SCAN single point with band energies (6 atoms, 384 k-points, bands at 205 k-points): 17 s on 4 vCPUs (AMD EPYC).", "Our DFT code, r²SCAN single point with density of states (6 atoms, 216 k-points, 1,728-point k-mesh for the density of states): 17 s on 4 vCPUs (AMD EPYC).", "Our DFT code, r²SCAN+SOC single point with density of states (6 atoms, 216 k-points, 1,728-point k-mesh for the density of states): 14 s on 16 vCPUs (AMD EPYC).", "Together these used 14 vCPU-minutes."]}}